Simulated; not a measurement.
{"material": "amorphous Al₀.₉Hf₀.₁O₁.₅₅ on monolayer WS₂", "family": "amorphous insulators on monolayer channels", "design": {"channel": "WS2", "host": "Al", "guest": "Hf", "share": 0.1, "nitrogen": 0}, "what": "one cell of amorphous Al₀.₉Hf₀.₁O₁.₅₅", "formula": "Al42Hf5O73", "method": "Quenched from the melt with the learned potential PET-MAD, which also gave the vibrations, and relaxed with its cell in r²SCAN (our DFT code). The gap with vibrations is from one snapshot, so its difference from the gap at rest is noisy. A gap is at Γ. It passes over one filled level for every 20 anions, and up to as many empty ones that are spread over fewer than ten atoms. Our DFT code is version 0.2.0, and VASP is version 6.6.1, in our patched build r10. PET-MAD gives forces in two ways, as the gradient of its energy and by a quicker direct prediction, which needn't agree with it. This cell was quenched with the gradient, and the glasses in the method's own check against measurements with the direct forces. The optical permittivity is from r²SCAN in VASP.", "check_against_measurements": {"summary": "This method failed its check, against 20 barriers for holes by photoemission on MoS₂ and WS₂ of one or more layers. A change of insulator was 1.31 eV off (root mean square), where 0.5 was allowed and predicting no change gives 1.28. The values were 1.0 eV off, and the worst, one each of TiO₂ and ZnO, 2.5 eV. Three changes of channel on silica were 0.95 eV off, against 0.57. Six conduction edges by internal photoemission were from 0.4 eV too low to 1.4 eV too high. These figures are from before hydrogen was tethered to the anions in the melt. The channel's gap, which the barrier for electrons subtracts, is unchecked, as are the density, the permittivity and the bonds.", "properties": {}}, "caveats": ["By our own rule, a cell is partly crystallised if its cations' strongest Bragg peak is over half a perfect crystal's. Glassy ones have 0.15 to 0.4 of it, and some lie between.", "The hybrid's gaps of these glasses can miss those of real films by about 2 eV either way. Silica's is 9.9 eV against a measured 8.9 (Afanas'ev and Stesmans, 2000)."], "quench_ps": 14.1, "partly_crystallised": false, "density_g_cm3": 3.897, "optical_permittivity_zz": 2.902, "gap_ev": {"r2scan": 4.638, "hse06": 5.705, "dielectric_dependent_pbe0": 7.393, "dielectric_dependent_pbe0_with_vibrations": 7.092}, "cations": {"Al": {"anions_around": 4.69, "median_bond_angstrom": 1.824}, "Hf": {"anions_around": 6.2, "median_bond_angstrom": 2.069}}, "largest_force_left_ev_angstrom": 0.032, "structure_from_learned_potential": {"lattice_angstrom": [[11.139, 0.0, 0.0], [0.0, 11.139, 0.0], [0.0, 0.0, 11.139]], "sites_fractional": [["O", 0.5226, 0.4281, 0.6229], ["Al", 0.3504, 0.8832, 0.7806], ["O", 0.7113, 0.6153, 0.4895], ["O", 0.3385, 0.1981, 0.6774], ["Al", 0.866, 0.8608, 0.0856], ["O", 0.2548, 0.539, 0.9702], ["Al", 0.4788, 0.8531, 0.4991], ["O", 0.3016, 0.8726, 0.3938], ["O", 0.6824, 0.1386, 0.3193], ["Al", 0.8272, 0.9375, 0.8559], ["O", 0.1258, 0.7805, 0.5583], ["O", 0.8859, 0.6975, 0.633], ["O", 0.2454, 0.619, 0.448], ["Hf", 0.3979, 0.9621, 0.2273], ["O", 0.5418, 0.0151, 0.5989], ["O", 0.7271, 0.8133, 0.787], ["O", 0.0036, 0.9356, 0.132], ["O", 0.9542, 0.041, 0.843], ["Al", 0.8086, 0.3153, 0.6088], ["Al", 0.2206, 0.1593, 0.5703], ["O", 0.2333, 0.2651, 0.001], ["O", 0.8951, 0.5557, 0.841], ["O", 0.3314, 0.5723, 0.2355], ["O", 0.5383, 0.1789, 0.8003], ["O", 0.717, 0.3783, 0.4837], ["Al", 0.7154, 0.6952, 0.6295], ["Al", 0.615, 0.9177, 0.7147], ["O", 0.8987, 0.4537, 0.5786], ["Al", 0.2536, 0.1276, 0.0798], ["Al", 0.1443, 0.8503, 0.1416], ["O", 0.539, 0.4249, 0.1146], ["Al", 0.8229, 0.04, 0.603], ["O", 0.6738, 0.4044, 0.9154], ["Al", 0.5934, 0.6204, 0.3807], ["Al", 0.9804, 0.7134, 0.301], ["O", 0.7737, 0.9704, 0.0032], ["O", 0.2909, 0.1183, 0.4382], ["Al", 0.1674, 0.7601, 0.8741], ["O", 0.1254, 0.4125, 0.3013], ["Al", 0.8345, 0.9379, 0.3593], ["O", 0.1721, 0.7422, 0.0307], ["O", 0.3519, 0.786, 0.1872], ["O", 0.5225, 0.4749, 0.3737], ["Al", 0.6771, 0.2423, 0.8658], ["O", 0.7392, 0.0263, 0.7381], ["Al", 0.5639, 0.3673, 0.4821], ["O", 0.7727, 0.918, 0.2176], ["Al", 0.079, 0.0072, 0.7448], ["O", 0.3589, 0.8628, 0.6201], ["Al", 0.2718, 0.2066, 0.8435], ["Al", 0.9714, 0.8105, 0.5624], ["O", 0.9233, 0.8159, 0.4098], ["O", 0.4952, 0.9412, 0.8249], ["O", 0.8524, 0.1657, 0.1612], ["O", 0.9325, 0.0653, 0.3471], ["Al", 0.5674, 0.5129, 0.9926], ["Al", 0.9795, 0.2107, 0.8389], ["O", 0.3209, 0.5894, 0.6973], ["O", 0.4562, 0.6321, 0.0068], ["O", 0.5383, 0.213, 0.5071], ["O", 0.9506, 0.2793, 0.6961], ["O", 0.4825, 0.4839, 0.8409], ["Al", 0.9762, 0.4373, 0.2662], ["Al", 0.6168, 0.4534, 0.7551], ["O", 0.6883, 0.5946, 0.7489], ["O", 0.3451, 0.0945, 0.9337], ["O", 0.8912, 0.4743, 0.1308], ["Al", 0.3731, 0.5977, 0.8657], ["Hf", 0.3488, 0.4187, 0.6633], ["O", 0.1171, 0.1641, 0.1873], ["Al", 0.5022, 0.067, 0.9365], ["Al", 0.4931, 0.1561, 0.6516], ["Al", 0.8299, 0.1961, 0.3579], ["O", 0.5191, 0.993, 0.0977], ["O", 0.8888, 0.7954, 0.9338], ["O", 0.8231, 0.1788, 0.5276], ["O", 0.4727, 0.7186, 0.406], ["O", 0.6241, 0.1607, 0.9945], ["O", 0.0978, 0.6768, 0.762], ["O", 0.9328, 0.5693, 0.3508], ["Al", 0.2568, 0.4802, 0.3664], ["Al", 0.8179, 0.4965, 0.445], ["O", 0.1864, 0.9092, 0.8133], ["Al", 0.9832, 0.0833, 0.1939], ["Al", 0.1832, 0.4016, 0.9424], ["O", 0.7227, 0.6042, 0.0028], ["O", 0.9494, 0.9478, 0.6349], ["O", 0.3278, 0.7484, 0.8546], ["Hf", 0.6961, 0.072, 0.1352], ["O", 0.1123, 0.2558, 0.508], ["O", 0.8941, 0.7217, 0.1665], ["O", 0.0292, 0.3604, 0.9243], ["O", 0.1297, 0.1561, 0.7929], ["O", 0.5976, 0.8001, 0.6015], ["O", 0.742, 0.9709, 0.483], ["O", 0.8364, 0.2472, 0.9063], ["O", 0.1638, 0.0181, 0.6058], ["Al", 0.0375, 0.3642, 0.5908], ["Al", 0.3123, 0.7199, 0.3344], ["Al", 0.7882, 0.6056, 0.1499], ["Al", 0.1952, 0.6378, 0.607], ["O", 0.3425, 0.3568, 0.288], ["O", 0.2946, 0.3963, 0.5029], ["O", 0.5146, 0.9607, 0.375], ["O", 0.8869, 0.3429, 0.3487], ["O", 0.1018, 0.5045, 0.6281], ["O", 0.6806, 0.6109, 0.2551], ["O", 0.2494, 0.3629, 0.8025], ["Al", 0.6048, 0.0706, 0.4462], ["Al", 0.7841, 0.6815, 0.87], ["O", 0.2397, 0.9715, 0.1169], ["O", 0.702, 0.3193, 0.7201], ["Al", 0.3174, 0.6582, 0.0876], ["Al", 0.4504, 0.4519, 0.232], ["Al", 0.9778, 0.5837, 0.7076], ["Al", 0.2313, 0.8986, 0.53], ["Hf", 0.2253, 0.2303, 0.3208], ["Hf", 0.8595, 0.4215, 0.9577], ["O", 0.1281, 0.7518, 0.2682], ["O", 0.3483, 0.1396, 0.2091]]}, "structure_after_r2scan": {"lattice_angstrom": [[11.219, -0.134, -0.188], [-0.134, 11.255, 0.009], [-0.188, 0.009, 10.781]], "sites_fractional": [["O", 0.5223, 0.4309, 0.6139], ["Al", 0.3492, 0.8815, 0.7857], ["O", 0.6861, 0.6262, 0.5114], ["O", 0.3431, 0.2045, 0.6802], ["Al", 0.8713, 0.8577, 0.0919], ["O", 0.2551, 0.5382, 0.9672], ["Al", 0.471, 0.858, 0.4976], ["O", 0.3057, 0.8727, 0.392], ["O", 0.6881, 0.1324, 0.3152], ["Al", 0.8381, 0.9411, 0.8559], ["O", 0.1247, 0.7748, 0.5535], ["O", 0.878, 0.7005, 0.6407], ["O", 0.2472, 0.615, 0.4425], ["Hf", 0.4022, 0.9636, 0.2249], ["O", 0.549, 0.0253, 0.6012], ["O", 0.7285, 0.8172, 0.7894], ["O", 0.0087, 0.9325, 0.1453], ["O", 0.9648, 0.0529, 0.8472], ["Al", 0.8, 0.3216, 0.5933], ["Al", 0.212, 0.1502, 0.5885], ["O", 0.218, 0.2596, 0.9998], ["O", 0.8953, 0.5569, 0.8486], ["O", 0.3299, 0.5777, 0.226], ["O", 0.542, 0.1808, 0.798], ["O", 0.7165, 0.3868, 0.4549], ["Al", 0.7043, 0.7125, 0.647], ["Al", 0.6116, 0.9262, 0.7224], ["O", 0.8713, 0.472, 0.5893], ["Al", 0.2531, 0.1317, 0.0892], ["Al", 0.1497, 0.8492, 0.1394], ["O", 0.5501, 0.4366, 0.116], ["Al", 0.8202, 0.0372, 0.6077], ["O", 0.6807, 0.4068, 0.9152], ["Al", 0.5823, 0.6239, 0.3855], ["Al", 0.9885, 0.7083, 0.3079], ["O", 0.788, 0.9726, 0.0055], ["O", 0.299, 0.112, 0.4602], ["Al", 0.1618, 0.7518, 0.8647], ["O", 0.1216, 0.4194, 0.297], ["Al", 0.8357, 0.9266, 0.3669], ["O", 0.1662, 0.7391, 0.0257], ["O", 0.3455, 0.7906, 0.1774], ["O", 0.5091, 0.4823, 0.3683], ["Al", 0.6812, 0.2452, 0.8596], ["O", 0.7423, 0.0294, 0.7471], ["Al", 0.5637, 0.3705, 0.4696], ["O", 0.7739, 0.9084, 0.2194], ["Al", 0.0786, 0.0051, 0.7462], ["O", 0.3559, 0.8724, 0.622], ["Al", 0.2739, 0.2112, 0.8441], ["Al", 0.9723, 0.8061, 0.5732], ["O", 0.9258, 0.8081, 0.4139], ["O", 0.4928, 0.9447, 0.8324], ["O", 0.8658, 0.1667, 0.1815], ["O", 0.9348, 0.0536, 0.3658], ["Al", 0.5728, 0.5224, 0.9882], ["Al", 0.9817, 0.2188, 0.8212], ["O", 0.3138, 0.5784, 0.6899], ["O", 0.4572, 0.634, 0.0036], ["O", 0.5376, 0.2182, 0.4958], ["O", 0.9467, 0.2778, 0.6681], ["O", 0.4855, 0.4851, 0.8371], ["Al", 0.9713, 0.4309, 0.285], ["Al", 0.6195, 0.4576, 0.7515], ["O", 0.6845, 0.6018, 0.7619], ["O", 0.3511, 0.1076, 0.9395], ["O", 0.8819, 0.4615, 0.1446], ["Al", 0.3717, 0.5926, 0.8577], ["Hf", 0.3504, 0.4126, 0.6523], ["O", 0.1269, 0.1587, 0.2084], ["Al", 0.5051, 0.0769, 0.9372], ["Al", 0.4911, 0.1614, 0.6432], ["Al", 0.8386, 0.1859, 0.3585], ["O", 0.5264, 0.9972, 0.0972], ["O", 0.8979, 0.7995, 0.9348], ["O", 0.792, 0.1718, 0.5274], ["O", 0.4692, 0.7249, 0.3977], ["O", 0.6361, 0.1645, 0.996], ["O", 0.0939, 0.6599, 0.7513], ["O", 0.9331, 0.566, 0.3635], ["Al", 0.2575, 0.4825, 0.3506], ["Al", 0.7939, 0.531, 0.4483], ["O", 0.184, 0.9047, 0.8144], ["Al", 0.9935, 0.0777, 0.212], ["Al", 0.1833, 0.4008, 0.9395], ["O", 0.7206, 0.6136, 0.0136], ["O", 0.9424, 0.9407, 0.6496], ["O", 0.3221, 0.742, 0.8493], ["Hf", 0.703, 0.0663, 0.1349], ["O", 0.1241, 0.2478, 0.5031], ["O", 0.8965, 0.7152, 0.1707], ["O", 0.0302, 0.3629, 0.9084], ["O", 0.1369, 0.1601, 0.765], ["O", 0.5816, 0.8074, 0.6127], ["O", 0.7422, 0.9572, 0.4881], ["O", 0.8408, 0.2498, 0.894], ["O", 0.1495, 0.0071, 0.5982], ["Al", 0.0239, 0.3556, 0.5454], ["Al", 0.3065, 0.7212, 0.3286], ["Al", 0.7909, 0.5971, 0.1627], ["Al", 0.1844, 0.6267, 0.5986], ["O", 0.3329, 0.36, 0.2572], ["O", 0.3019, 0.386, 0.4809], ["O", 0.518, 0.9636, 0.3764], ["O", 0.9256, 0.3222, 0.3943], ["O", 0.0869, 0.4956, 0.5997], ["O", 0.7067, 0.5933, 0.2926], ["O", 0.2576, 0.365, 0.8029], ["Al", 0.614, 0.0744, 0.4495], ["Al", 0.7903, 0.6828, 0.8762], ["O", 0.239, 0.9749, 0.1114], ["O", 0.6984, 0.3257, 0.71], ["Al", 0.3157, 0.6622, 0.0766], ["Al", 0.444, 0.4569, 0.2175], ["Al", 0.9629, 0.5694, 0.6961], ["Al", 0.2278, 0.8975, 0.5258], ["Hf", 0.2418, 0.2312, 0.342], ["Hf", 0.8644, 0.4179, 0.9585], ["O", 0.1335, 0.7492, 0.2697], ["O", 0.3566, 0.1365, 0.2193]]}, "run_times": ["r²SCAN and HSE06 on the channel in our DFT code, 2 runs (3 to 12 atoms): 22 to 28 s each on 16 vCPUs (AMD EPYC, Intel Xeon).", "melt and quench of the film with PET-MAD, 16 runs (142 atoms): 1,057 to 2,315 s each on 4 vCPUs (AMD EPYC, Intel Xeon).", "relaxation of the sheet on the film with PET-MAD and D3, 16 runs (178 atoms): 296 to 749 s each on 4 vCPUs (AMD EPYC, Intel Xeon).", "r²SCAN+rVV10 relaxation of the stack in our DFT code, 16 runs (178 atoms): 71 to 181 s each on 16 vCPUs (AMD EPYC, Intel Xeon).", "melt, quench and vibrations of the glass with PET-MAD, on its energy's gradient, 6 runs (120 atoms): 5,559 to 5,728 s each on 4 vCPUs (AMD EPYC).", "r²SCAN relaxation of the glass in our DFT code, 6 runs (120 atoms): 136 to 316 s each on 16 vCPUs (AMD EPYC, Intel Xeon).", "levels of the glass in our DFT code, once with HSE06 and twice with dielectric-dependent PBE0, 6 runs (120 atoms): 265 to 451 s each on 16 vCPUs (AMD EPYC, Intel Xeon)."]}